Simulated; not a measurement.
{"formula": "Ni2Sc2O7", "space_group": "Fd-3m", "property": "point defect", "of": {"defect": "O vacancy", "site": ["O", "48f", 0.335, 0.125, 0.125]}, "method": {"name": "DD-RSH-CAM supercell at one k-point, with the atoms held where r²SCAN left them after a search in PBEsol, and corrected for its size", "program": "VASP 6.6.1, with our DFT code for the band gap and the permittivities, and pydefect 0.10.1 for the correction", "known_error": "Seven anion vacancies' levels were 0.2 eV from measured ones on average."}, "notes": ["VASP then ran DD-RSH-CAM on three of the defect's structures and on the perfect cell, with the atoms held. Those are the states that were stable in r²SCAN or might become so, and the hybrid hasn't tested any other charge. The valence-band top is the perfect cell's highest level, moved by r²SCAN's step from its k-point to the true top, and the gap of 2.4 eV is DD-RSH-CAM's by our DFT code. DD-RSH-CAM's share of exact exchange falls from 100% at short range to 9% at long range, which is the inverse of the crystal's electronic permittivity, and is half way between at 0.3 Å. Where a band edge is made of d levels whose shell isn't full, DD-RSH-CAM's gap can be far too wide: by 1 to 3 eV in the monoxides from MnO to NiO (Liu et al., 2020, J. Phys.: Condens. Matter 32, 015502). In our tests it is 0.7 eV too wide in TiO₂, whose shell is empty, and in LiCoO₂, whose cobalt has no moment, it is 6.5 eV where HSE06 gives 4.2."], "caution": "Some of these results are doubtful; see the notes after them.", "values": {"host_band_gap_eV": 2.36}, "structure": {"origin_choice": 2, "cell": {"a": 9.449}, "sites": [["Ni", "16c", 0, 0, 0], ["Sc", "16d", 0.5, 0.5, 0.5], ["O", "8b", 0.375, 0.375, 0.375], ["O", "48f", 0.335, 0.125, 0.125]], "relaxed_in": "r²SCAN", "starting_structure": "a guess, made by putting other elements into another crystal's structure, and relaxing or resizing it with learned potentials"}, "ground_state": {"method": "r²SCAN", "program": "our DFT code", "energy_above_hull_meV_per_atom": 0, "magnetic_order": "none"}, "notes_on_the_results": {"notes": ["Charges from +2 to −2 were calculated, in a supercell of 88 atoms whose images lie 9.4 Å apart. There, at one mean-value k-point, away from Γ, VASP relaxed 15 defect structures with PBEsol, and then, with r²SCAN, the best at each charge that the defect held. A relaxation stops, often at its first step in the second functional, once it is predicted to gain under 4 meV more in the first or 8 meV in the second, and that gain is counted. One that runs out of steps may have up to 50 meV left. The size correction (after Kumagai and Oba) uses a static permittivity of 22. Of two sites it is on the one that is lowest at a charge of +2, by 2.01 eV in PBEsol. Its other charges were started only there, and on another site its levels may differ.", "As the Fermi level rises through the gap, the defect's charge seems to go from +1 to 0. (+1/0) isn't settled, and came out 0.62 eV above the valence-band top and 1.74 eV below the conduction-band bottom. No negative state was found to be stable in the gap.", "Counting from the valence-band top, the study from r²SCAN's energies, in HSE06's gap of 2.0 eV, has (+2/+1) at 0.96 eV; (+1/0) at 1.09 eV. That puts (+2/+1) 1.04 eV and (+1/0) 0.91 eV below HSE06's conduction-band bottom.", "At a charge of +1, with one unpaired electron, its 2 nearest Ni (at first 1.85 Å away) move about 0.05 Å outwards. At a charge of 0, with two unpaired electrons, its 2 nearest Ni (at first 1.85 Å away) move by under 0.05 Å on average.", "At a charge of +1, DD-RSH-CAM leaves a force of 1.6 eV/Å, net of any in the perfect cell, on an atom, so that state might gain up to some tenths of an eV by relaxing.", "At a charge of +1 and 0 the host's own atoms have taken moments in the hybrid, which the runs without spin lack. That can make it far too stable, so these levels and energies can't be trusted.", "Each charge's spin was chosen at a k-point that splits degenerate levels, and in PBEsol unless another came close there, so a higher one may be the true one. The host's Ni may turn high-spin beside a defect, which wasn't sought, so lower states may have been missed.", "The remaining notes are on the crystal's structure and ground state.", "At its size, the gap in r²SCAN is typically 20 to 40% too narrow, by our tests, and can be under half the real one."]}, "run_times": {"this_property": ["Our DFT code, r²SCAN DFPT permittivity and Born charges with their ground state (22 atoms, 5×5×5 k-mesh, further k-points of its own for the field's response): 26 s on 16 vCPUs (AMD EPYC).", "Our DFT code, RPA@r²SCAN dielectric matrix at one q-point with its ground state (22 atoms, 4 k-points, 880 empty bands, 150 eV screening cutoff): 15 s on 16 vCPUs (AMD EPYC).", "Our DFT code, DD-RSH-CAM single point (22 atoms, 4×4×4 k-mesh): 27 s on 16 vCPUs (AMD EPYC).", "Our DFT code, r²SCAN single point (22 atoms, 4×4×4 k-mesh): 8 s on 4 vCPUs (Intel Xeon).", "Our DFT code, HSE06 single point (22 atoms, 4×4×4 k-mesh): 49 s on 16 vCPUs (Intel Xeon).", "Our DFT code, r²SCAN single point with band energies (22 atoms, 5×5×5 k-mesh, bands at 4 k-points): 10 s on 4 vCPUs (Intel Xeon).", "Our DFT code, r²SCAN DFPT Γ-point phonons, permittivity and Born charges with their ground state (22 atoms, 5×5×5 k-mesh, further k-points of its own for the field's response): 97 s on 16 vCPUs (Intel Xeon).", "pydefect, finite-size charge corrections, 16 runs: 2 to 3 s each on 4 vCPUs (AMD EPYC), summing to 44 s.", "Its runs, timed or not, include those on the perfect crystal, and the semilocal search for the defect's structures."]}}